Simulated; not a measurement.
{"formula": "HfZrNi4Ga2", "space_group": "P-6m2", "property": "electric field gradients and quadrupole couplings", "method": {"name": "r²SCAN", "program": "our DFT code", "known_error": "In our tests on 74 crystals, 83 quadrupole couplings of various elements lay typically 10% from the measured ones, and within 25% four times in five, though small ones can be far off."}, "notes": ["The gradients are for atoms at rest. Vzz is the tensor's principal value of largest size. A coupling is the size of eQVzz/h, for the isotope's tabulated quadrupole moment Q (Stone, IAEA, INDC(NDS)-0833, 2021). A site's number counts its element's sites in the structure's order.", "Spin–orbit coupling is left out, which can move the gradients at and beside Hf. In our tests it moved some heavy elements' by next to nothing, and Bi's in Bi₂Se₃ by over half."], "caution": "Some of these results are doubtful; see the notes after them.", "values": {"sites": {"Hf": {"Vzz_1e21_V_per_m2": -14.5, "asymmetry": 0.0, "isotope": "177Hf", "quadrupole_coupling_size_MHz": 1178, "highest_NQR_line_MHz": 252}, "Zr": {"Vzz_1e21_V_per_m2": -5.55, "asymmetry": 0.0, "isotope": "91Zr", "quadrupole_coupling_size_MHz": 23.6, "highest_NQR_line_MHz": 7.08}, "Ni1": {"Vzz_1e21_V_per_m2": -3.01, "asymmetry": 0.0, "isotope": "61Ni", "quadrupole_coupling_size_MHz": 11.8, "highest_NQR_line_MHz": 5.89}, "Ni2": {"Vzz_1e21_V_per_m2": -3.48, "asymmetry": 0.0, "isotope": "61Ni", "quadrupole_coupling_size_MHz": 13.6, "highest_NQR_line_MHz": 6.82}, "Ga": {"Vzz_1e21_V_per_m2": 11.1, "asymmetry": 0.0, "Vzz_axis": "along c", "isotope": "69Ga", "quadrupole_coupling_size_MHz": 45.8, "highest_NQR_line_MHz": 22.9}}}, "structure": {"cell": {"a": 4.049, "c": 8.025}, "sites": [["Hf", "1a", 0, 0, 0], ["Zr", "1d", "1/3", "2/3", 0.5], ["Ni", "2g", 0, 0, 0.333], ["Ni", "2h", "1/3", "2/3", 0.1637], ["Ga", "2i", "2/3", "1/3", 0.2485]], "relaxed_in": "r²SCAN", "starting_structure": "a calculated one from the Open Quantum Materials Database"}, "ground_state": {"method": "r²SCAN", "program": "our DFT code", "energy_above_hull_meV_per_atom": 0, "magnetic_order": "none"}, "notes_on_the_results": {"notes": ["By Löwdin's projections, Ga's p orbital along the axis of Vzz holds 0.81 electrons, and the two across it 0.98 each on average. These counts move charge from anions to cations, so they compare only between sites with like neighbours, and to about 0.03 electron. In our tests an imbalance of under 0.2 electron followed the gradient poorly.", "The gradient at Ni1 and Ni2 is less sure than the known error says. In our repeats of gradients over 0.3 × 10²¹ V/m² that passed our other checks, our DFT code's and VASP's sizes differed by over a quarter at 17 of 48 sites of Ni and 12 of 44 of Ir, against 4% of all others.", "At Hf, Zr, Ni1 and Ni2, a coarser mesh of k-points may change the gradient by up to a quarter, or by 0.04 × 10²¹ V/m² where it is small."]}, "run_times": {"this_property": ["Our DFT code, r²SCAN single point with electric field gradients (8 atoms, 4,000 k-points): 35 s on 16 vCPUs (AMD EPYC).", "Our DFT code, r²SCAN single point with electric field gradients (8 atoms, 2,048 k-points): 71 s on 4 vCPUs (AMD EPYC).", "Our DFT code, r²SCAN single point (8 atoms, 864 k-points): 44 s on 4 vCPUs (AMD EPYC).", "Together these used 17 vCPU-minutes."]}}